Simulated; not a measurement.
{"formula": "CsZnBP2O8", "space_group": "P-1", "property": "lattice thermal conductivity", "of": {"temperature_K": 300}, "method": {"name": "the phonons' Boltzmann equation with three-phonon, four-phonon and isotope scattering, and wave-like tunnelling between branches, on forces from r²SCAN", "program": "The DFT code, and phono3py 4.13, with our own scripts for the force constants, the four-phonon rates and the isotopes' scattering", "known_error": "In our test of r²SCAN near 300 K on 44 crystals that are bonded in three dimensions, it lay typically 13% above single crystals' measured values and 50% above polycrystals', and one in ten was off by a factor of 2. Our first tests had four-phonon rates from the quartic constants alone. With this record's method, on r²SCAN's or r²SCAN+rVV10's forces from the DFT code, 68 crystals' conductivities near 300 K lay a median of 12% above their measured values, and missed them by a factor of 1.3 on average. Most of those have no molecular ion."}, "notes": ["The conductivity is a mean over directions, for the perfect lattice as it is at 0 K, whether or not that survives to this temperature.", "The force constants were fitted to the forces in 142 randomly displaced supercells, with Born charges found by perturbation theory with r²SCAN.", "The strongest bonds set the cubic forces' share, which says little of a loosely held atom.", "The carriers' medians are weighted by the heat that each mode carries, and that of the free path needn't be the product of the other two. These medians follow whichever modes still carry the heat, so more scattering can raise them.", "Branches are counted from the lowest at each wavevector.", "The phonons' mesh has 245 wavevectors, and a listed mode's share of the heat is that of all its equivalent wavevectors together. The modes nearest Γ also stand for the longer waves that the mesh misses, so their shares, and those of the lowest frequencies, depend on the mesh.", "Tunnelling between branches is in the conductivity, and is left out of the shares of the heat and of the medians.", "Wavevectors q are in the reciprocal axes of the conventional cell.", "The remaining notes are on the crystal's structure and ground state.", "The gap in r²SCAN is typically 20 to 30% too narrow, by our tests."], "values": {"conductivity_W_per_m_K": 1.2, "conductivity_by_axis_W_per_m_K": {"a": 1.6, "b": 1.1, "c": 1.2}, "principal_conductivities_W_per_m_K": [0.84, 1.2, 1.6], "isotopically_pure_conductivity_W_per_m_K": 1.2, "conductivity_in_100_nm_grains_W_per_m_K": 1.1, "conductivity_by_axis_within_one_100_nm_grain_W_per_m_K": {"a": 1.4, "b": 0.91, "c": 1.1}, "frequency_below_which_heat_is_carried_in_100_nm_grains_cm-1": {"50%": 56, "90%": 571}, "percent_of_heat_by_the_lowest_three_branches_in_100_nm_grains": 44, "lattice_thermal_diffusivity_mm2_per_s": 0.67, "isochoric_heat_capacity_MJ_per_m3_K": 1.8, "heat_carriers": {"median_free_path_nm": 6.1, "median_speed_km_per_s": 1.9, "median_lifetime_ps": 4.2, "percent_of_heat_capacity_that_carries_half_the_heat": 1.3}, "frequency_below_which_heat_is_carried_cm-1": {"50%": 41, "90%": 495}, "percent_of_heat_by_frequency_cm-1": {"0 to 100": 69, "100 to 200": 13, "200 to 300": 5, "300 to 400": 2, "400 to 500": 1, "500 to 600": 2, "600 to 700": 4, "over 700": 4}, "percent_of_heat_by_branch": {"1": 22, "2": 20, "3": 10, "4": 3, "5": 2, "6": 2, "7 to 78": 41}, "modes_that_carry_the_most_heat": [{"branch": 3, "at": "q = (1/7, 0, 0)", "equivalent_wavevectors": 2, "frequency_cm-1": 28, "speed_km_per_s": 4.0, "lifetime_ps": 13, "percent_of_heat": 3.2}, {"branch": 2, "at": "q = (1/7, −1/7, 0)", "equivalent_wavevectors": 2, "frequency_cm-1": 19, "speed_km_per_s": 2.9, "lifetime_ps": 22, "percent_of_heat": 3.0}, {"branch": 2, "at": "q = (1/7, 0, 0)", "equivalent_wavevectors": 2, "frequency_cm-1": 25, "speed_km_per_s": 3.6, "lifetime_ps": 15, "percent_of_heat": 3.0}, {"branch": 1, "at": "q = (0, 1/7, −1/5)", "equivalent_wavevectors": 2, "frequency_cm-1": 19, "speed_km_per_s": 2.5, "lifetime_ps": 21, "percent_of_heat": 2.7}, {"branch": 1, "at": "q = (1/7, 0, 0)", "equivalent_wavevectors": 2, "frequency_cm-1": 14, "speed_km_per_s": 2.3, "lifetime_ps": 33, "percent_of_heat": 2.7}, {"branch": 1, "at": "q = (0, 1/7, 0)", "equivalent_wavevectors": 2, "frequency_cm-1": 13, "speed_km_per_s": 1.8, "lifetime_ps": 50, "percent_of_heat": 2.5}, {"branch": 2, "at": "q = (0, 1/7, 0)", "equivalent_wavevectors": 2, "frequency_cm-1": 16, "speed_km_per_s": 2.6, "lifetime_ps": 20, "percent_of_heat": 2.3}, {"branch": 3, "at": "q = (0, 1/7, 0)", "equivalent_wavevectors": 2, "frequency_cm-1": 28, "speed_km_per_s": 3.5, "lifetime_ps": 10, "percent_of_heat": 2.0}], "heat_capacity_weighted_anharmonic_linewidth_percent_of_frequency": 2.8, "cubic_forces_at_classical_thermal_displacements_percent_of_harmonic": 13, "four_phonon_percent_of_heat_carrying_phonons_scattering": 8, "tunnelling_percent_of_conductivity": 23}, "structure": {"cell": {"a": 7.53, "b": 7.903, "c": 8.032, "alpha": 117.93, "beta": 102.84, "gamma": 104.64}, "sites": [["Cs", "2i", 0.2377, 0.3494, 0.0939], ["Zn", "2i", 0.2965, 0.7077, 0.7572], ["B", "2i", 0.2028, 0.9342, 0.4336], ["P", "2i", 0.0567, 0.2279, 0.4346], ["P", "2i", 0.4601, 0.901, 0.2277], ["O", "2i", 0.0475, 0.7602, 0.4147], ["O", "2i", 0.0851, 0.8029, 0.7555], ["O", "2i", 0.1019, 0.0297, 0.3499], ["O", "2i", 0.2476, 0.426, 0.5492], ["O", "2i", 0.2979, 0.8302, 0.3011], ["O", "2i", 0.3428, 0.0917, 0.6469], ["O", "2i", 0.399, 0.7203, 0.0086], ["O", "2i", 0.4867, 0.1108, 0.2576]], "relaxed_in": "r²SCAN", "starting_structure": "a measured one from the Crystallography Open Database"}, "ground_state": {"method": "r²SCAN", "program": "dft", "energy_above_hull_meV_per_atom": 0, "magnetic_order": "none"}, "notes_on_the_results": {"notes": ["The isotopes' scattering is by Tamura's formula, with each atom's density of modes from our own sum over 12,820 wavevectors, in place of phono3py's widths.", "The four-phonon rates are our own sum of the golden rule. Beside the quartic constants, their amplitude has the cubic ones in second order, which cancel much of the quartic term where stiff bonds swing.", "Resonances, which the three-phonon rates already count, are subtracted from the four-phonon ones, and a rate that then falls below zero is set to zero.", "The direction of the lowest principal value lies 20° from the normal to a and c.", "The mean conductivity may not be converged, since in the relaxation-time approximation it changes by 13% between a coarser mesh of phonons and this one.", "The conductivity would be 8% higher without four-phonon scattering, and unchanged in the relaxation-time approximation.", "Our own correction for the longest sound waves, which phono3py's mesh samples poorly, gives 12% of the conductivity.", "The grains' walls are taken to scatter every phonon. The conductivity in grains includes 0.28 W/(m K) of tunnelling, which was calculated again with the walls' scattering added to the modes' widths. The values by axis within one grain include tunnelling.", "Tunnelling isn't calculated again for the mean values without four-phonon scattering and with one isotope of each element, but is held at 0.28 W/(m K).", "By the fitted force constants, the lowest optical mode at Γ is 40 cm⁻¹, with 97% of its kinetic energy on Cs; and the lowest mode of the waves that double the cell, at q = (0, 1/2, 0), is 29 cm⁻¹, with 63% of its kinetic energy on Cs and 18% on O. Under 40 cm⁻¹ the fit can be off by tens of cm⁻¹, and can hide a weak instability. A mode can be low because its atoms are heavy, so these shares needn't show which atom is held most loosely.", "A separate calculation of its harmonic spectrum, by frozen waves, found no imaginary mode at its own wavevectors."]}, "run_times": {"this_property": ["Drawing of randomly displaced supercells: 6 s on 4 vCPUs (AMD EPYC).", "r²SCAN single point, 138 runs: from 7 s (104 atoms, 2 k-points) to 45 s (130 atoms, 9 k-points) on 16 vCPUs, summing to 30 min.", "r²SCAN single point, 8 runs: from 15 s to 22 s (both of those: 78 atoms, 2 k-points) on 4 vCPUs (AMD EPYC), summing to 2.6 min.", "r²SCAN DFPT permittivity and Born charges with their ground state (26 atoms, 3×3×3 k-mesh, further k-points of its own for the field's response): 21 s on 16 vCPUs (AMD EPYC).", "phono3py and our own script, phonon Boltzmann transport with three-phonon scattering and randomly sampled four-phonon processes, after a fit of force constants to given forces (26 atoms, 245 three-phonon q-points): 55 min on 16 vCPUs (AMD EPYC).", "Together these used 23 vCPU-hours."]}}